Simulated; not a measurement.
{"formula": "ZnC2O4·4H2O", "space_group": "P3_121", "property": "band gap", "method": {"name": "HSE06, without phonons or spin–orbit coupling, but for the values that name the coupling", "program": "dft"}, "caution": "The crystal's structure or ground state is in some doubt; see the notes after the results.", "values": {"band_gap_eV": 5.21, "gap_type": "direct", "valence_top_at": "Γ", "conduction_bottom_at": "Γ", "least_direct_gap_eV": 5.21, "band_gap_with_spin_orbit_eV": 5.21}, "structure": {"cell": {"a": 7.239, "c": 11.733}, "sites": [["Zn", "3a", 0.3029, 0, "1/3"], ["H", "6c", 0.0159, 0.4719, 0.2887], ["H", "6c", 0.0094, 0.2547, 0.2882], ["H", "6c", 0.1391, 0.5217, 0.8556], ["H", "6c", 0.2027, 0.6952, 0.754], ["C", "3b", 0.7483, 0, "5/6"], ["C", "3b", 0.9632, 0, "5/6"], ["O", "6c", -0.0658, 0.3256, 0.3178], ["O", "6c", 0.0241, 0.8919, 0.4365], ["O", "6c", 0.1245, 0.7305, 0.2343], ["O", "6c", 0.1096, 0.5459, 0.7781]], "relaxed_in": "r²SCAN+rVV10", "starting_structure": "a measured one from the Crystallography Open Database"}, "ground_state": {"method": "r²SCAN+rVV10", "program": "dft", "energy_above_hull_meV_per_atom": 41, "band_gap_eV": 3.7, "magnetic_order": "none"}, "notes_on_the_results": {"notes": ["Spin–orbit coupling doesn't change the gap in r²SCAN on this structure, and so is taken not to change HSE06's.", "The remaining notes are on the crystal's structure and ground state.", "The crystal's relaxation moved far from the starting structure.", "Its volume ends 8% smaller than in the measured structure from which it began. The calculation leaves out thermal and zero-point expansion."], "on_the_method": {"known_error": "In our tests on crystals other than halides to which it gave 4 to 6 eV, HSE06 missed 14 measured band gaps by 0.4 eV on average, nearly always too narrow, and 28 edges of absorption by as much, either way."}}, "run_times": {"this_property": ["HSE06 single point with band energies (57 atoms, 18 k-points, bands at 3 k-points): 71 s on 16 vCPUs (AMD EPYC).", "r²SCAN single point, 2 runs (57 atoms): 11 s (36 k-points) and 15 s (100 k-points) on 16 vCPUs (AMD EPYC).", "r²SCAN single point with band energies, 2 runs (57 atoms, 36 k-points): 19 s (bands at 24 k-points) and 35 s (bands at 17 k-points) on 16 vCPUs.", "r²SCAN+SOC single point with band energies (57 atoms, 36 k-points, with a search for the band edges over many further k-points): 1.9 min on 16 vCPUs (AMD EPYC).", "Together these used 70 vCPU-minutes.", "Of these, the runs added for a study of the band edges with spin–orbit coupling (methods run: r²SCAN, r²SCAN+SOC) used 51 vCPU-minutes.", "A calculation may also rest on runs that weren't added for it."]}}